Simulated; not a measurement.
{"formula": "SrAgGa3", "space_group": "I4mm", "property": "electric field gradients and quadrupole couplings", "method": {"name": "r²SCAN", "program": "dft", "known_error": "In our tests on 74 crystals, 83 quadrupole couplings of various elements lay typically 10% from the measured ones, and within 25% four times in five, though small ones can be far off."}, "notes": ["The gradients are for atoms at rest. Vzz is the tensor's principal value of largest size. A coupling is the size of eQVzz/h, for the isotope's tabulated quadrupole moment Q (Stone, IAEA, INDC(NDS)-0833, 2021). A site's number counts its element's sites in the structure's order."], "caution": "Some of these results are doubtful; see the notes after them.", "structure": {"cell": {"a": 4.343, "c": 11.306}, "sites": [["Sr", "2a", 0, 0, 0], ["Ag", "2a", 0, 0, 0.3821], ["Ga", "2a", 0, 0, 0.613], ["Ga", "4b", 0, 0.5, 0.2466]], "relaxed_in": "r²SCAN", "starting_structure": "a calculated one from the Alexandria database"}, "values": {"sites": {"Sr": {"Vzz_1e21_V_per_m2": 3.09, "asymmetry": 0.0, "isotope": "87Sr", "quadrupole_coupling_size_MHz": 22.8, "highest_NQR_line_MHz": 3.8}, "Ag": {"Vzz_1e21_V_per_m2": -4.12, "asymmetry": 0.0}, "Ga1": {"Vzz_1e21_V_per_m2": -1.24, "asymmetry": 0.0, "Vzz_axis": "along c (towards a neighbouring Ag)", "isotope": "69Ga", "quadrupole_coupling_size_MHz": 5.11, "highest_NQR_line_MHz": 2.55}, "Ga2": {"Vzz_1e21_V_per_m2": -5.38, "asymmetry": 0.21, "Vzz_axis": "along c", "isotope": "69Ga", "quadrupole_coupling_size_MHz": 22.2, "highest_NQR_line_MHz": 11.2}}}, "ground_state": {"method": "r²SCAN", "program": "dft", "energy_above_hull_meV_per_atom": 21, "magnetic_order": "none"}, "notes_on_the_results": {"notes": ["At Ga1, a coarser mesh of k-points changes the gradient by 5%.", "By Löwdin's projections, Ga1's p orbital along the axis of Vzz holds 0.82 electrons, and the two across it 0.74 each on average; Ga2's p orbital along the axis of Vzz holds 0.83 electrons, and the two across it 0.65 each on average. These counts move charge from anions to cations, so they compare only between sites with like neighbours, and to about 0.03 electron. In our tests an imbalance of under 0.2 electron followed the gradient poorly.", "At Sr and Ag, a coarser mesh of k-points may change the gradient by up to a quarter, or by 0.04 × 10²¹ V/m² where it is small.", "The remaining notes are on the crystal's structure and ground state.", "The crystal lies 21 meV per atom above another structure of this formula, one built by analogy with a form of SrCdGa₃, in space group I-4m2."]}, "run_times": {"this_property": ["r²SCAN single point with electric field gradients, 2 runs (5 atoms): 40 s (1,728 k-points) and 72 s (4,000 k-points) on 4 vCPUs (Intel Xeon).", "r²SCAN single point (5 atoms, 864 k-points): 25 s on 4 vCPUs (Intel Xeon).", "Together these used 9.1 vCPU-minutes."]}}